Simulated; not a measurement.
{"subject": "A step of wet etching: the Si–Ge bond of Si(GeH₃)₂(OH)–GeH₃, attacked in water by water, with 3 further water molecules", "context": "The cluster is a free molecule that stands for one site of SiGe, with no lattice to hold it. The etchant is met in rinses and every aqueous bath. Clusters and etchants are crossed systematically, so this needn't be a workable etch, and one step's rate isn't a film's etch rate.", "cluster_smiles": "O[Si:1]([GeH3])([GeH3])[GeH3:2]", "etchant_smiles": "[OH2:3]", "numbered_atoms": "1 is the centre, 2 leaves it, and 3 or an atom like it attacks. Protons on N, O, S and halogens are free to move, so the names are of the starting forms.", "total_charge": 0, "method": {"search": "A learned potential (OrbMol-v2), with a correction for the solvent that we fitted to DFT, searched at random for the complexes, intermediates and saddles, with protons passing directly or by way of the other molecules. It kept only paths on which the named etchant breaks the named bond, though a water may bind the centre too, and which leave the cluster's other bonds whole. So an attack by another of the molecules, on another bond or on a capping group may be faster. Most of that search ran on a quicker network that we taught to copy the potential, which then refined the lowest. All structures are closed shells, so no path by way of radicals, or of the solid's own electrons and holes, was searched.", "structures_and_vibrations": "B3LYP-D4 in PySCF, in a C-PCM continuum of water with SMD's radii (but at least 2 Å for metals), then converged the lowest candidates, followed each saddle downhill to both its ends by relaxations in short steps, and gave the vibrations, by differences of its forces. Its basis is def2-SVP on H to F, and def2-TZVP on heavier atoms without the main groups' f functions, with diffuse functions on N, chalcogens and halogens. Every structure, vibration and energy here is from DFT or beyond. ", "energies": "Final energies are single points by PySCF, in the def2-TZVPD basis with density fitting, in SMD's continuum of water at 25 °C, with SMD18's radii for Br and I and at least 2 Å for each metal. Elements past Kr have def2's scalar-relativistic core potentials, and there is no other relativity, no spin–orbit coupling and no counterpoise correction. The second continuum is C-PCM, with 1.2 times the van der Waals radii (1.32 Å for H, and at least 2.4 Å for metals) and no surface tensions. The values in a vacuum are on the same structures. There most ions with two or more negative charges don't bind their last electrons, which only the basis holds in. CCSD(T) is a composite estimate of its basis limit in a vacuum, with ωB97M-V's solvation energy added: Hartree–Fock in quadruple zeta, MP2's correlation extrapolated from triple and quadruple zeta (both by PySCF), and Psi4's DLPNO-CCSD(T) less its local MP2 in triple zeta, with its normal cut-offs, but for a tight one on pairs and looser ones on triples. The bases are jun-cc-pV(n+d)Z for H, B to F and Al to Cl, cc-pwCVnZ for the d block, and aug-cc-pwCVnZ less its highest diffuse shell for the heavier p block, with core potentials from Cu on. The d block's outer cores and the heavier p block's d shells are correlated, and other cores are frozen. On 14 small reactions of ours, the local approximation was 0.014 eV (0.6% of their mean size) from canonical CCSD(T) on average, and at most 0.04 eV (3%), and bound every complex a little too weakly.", "charges_and_bond_orders": "Charges, Wiberg's bond orders (both in intrinsic atomic orbitals) and frontier levels are ωB97M-V's in SMD. Atoms are numbered by their lines in that point's own structure, and angles are in degrees.", "free_energies": "A free energy adds to each method's energy the zero-point and thermal terms of a rigid rotor and harmonic oscillator, with Grimme's free-rotor entropy for soft modes, at 1 mol/L. Each state is the lowest arrangement that was found for it, with no symmetry number or entropy of conformers, so values are for one bond. Changes of conformer and of hydrogen bonds, the moves of protons away from an intermediate's centre or within the reactants' and products' complexes, and a metal's uptake of water are all taken to be fast.", "barriers_and_rates": "The barrier is the largest rise in free energy along the path, from the separate reactants, their complex, or any intermediate that is reached before that rise's top. B3LYP-D4, with estimated thermal terms, judges which minima off the path are so reached. But where such a minimum seemed deep enough to raise the barrier, and its way in lay within about 30 kJ/mol of that top, ωB97M-V at 25 °C settles it for all methods. Every method's barrier is along the path that is lowest by ωB97M-V, which needn't be its own lowest. Rates are Eyring's, with no tunnelling or recrossing. The continuum is that of pure water at 25 °C at every temperature, which is a rough stand-in for a hot or concentrated bath, and its own entropy is counted in the energy. Bringing molecules together costs a gas's entropy here, so a barrier from the separate reactants probably grows too fast with temperature, by roughly 15 kJ/mol in 100 K, and these rates give no reliable activation energy."}, "known_errors": "These calculations missed their check against measurements, in every method. On 31 measured rates of molecules in water, ωB97M-V's barriers are 13 kJ/mol (17%) off on average, which is over a hundredfold in rate. It orders 49 of 53 clearly different pairs of molecules' rates rightly, but its differences are about as far off as the measured ones are large. Against 19 etch rates of Si, Ge and their compounds, each taken as one site's barrier, it's 27 kJ/mol (30%) off, and orders only 16 of 21 clear pairs rightly, so it doesn't predict selectivities. Its 22 activation energies are 30 kJ/mol (51%) too low on average. No molecule tested an oxidation, fluoride's attack on Si, or any bond of Si or Ge but Si–O, and nothing tested HfO₂, ZrO₂, a low-k film or any III–V compound but AlN. For bonds of Ge, ωB97M-V rightly makes SiGe slower than Si in TMAH, but with a barrier 40 kJ/mol (46%) too high. That of Ge in H₂O₂ is 57 (83%) too high, which wrongly makes it slower than Si there, though it really etches far faster. In our own tests, three new searches in place of the one, with an earlier and less thorough way of following them up, moved 102 barriers by 4 kJ/mol (6%) on average, 13 of them by over 10, and by at most 26. Converging and vibrating the structures again in a triple-zeta basis on every atom moved 21 smaller cases' barriers by 1.2 kJ/mol (1.4%) on average, and by at most 4. The forces leave out the grid's response. Adding it, on a finer grid, moved 34 structures' free energies by 0.3 kJ/mol on average (0.4% of a typical barrier), and by at most 3.", "separate_reactants": {"about": "The zero of every level is the cluster alone at 1 mol/L, and the etchant together with its waters at 13.8 mol/L, which is pure water's 55.3 shared among such clusters, each in the continuum.", "cluster": {"centre": "Si2", "centre's_charge": 0.64, "centre's_neighbours": [{"atoms": "Si2–Ge5", "group": "GeH₃, which leaves", "length_ang": 2.399, "bond_order": 0.94, "charge": 0.19}, {"atoms": "Si2–O1", "group": "OH", "length_ang": 1.68, "bond_order": 0.74, "charge": -0.9, "hydrogen_bonds_accepted": 0, "angle_from_the_leaving_atom": 111}, {"atoms": "Si2–Ge3", "group": "GeH₃", "length_ang": 2.399, "bond_order": 0.94, "charge": 0.19, "angle_from_the_leaving_atom": 109}, {"atoms": "Si2–Ge4", "group": "GeH₃", "length_ang": 2.391, "bond_order": 0.97, "charge": 0.22, "angle_from_the_leaving_atom": 110}], "highest_filled_eV": -9.041, "lowest_empty_eV": 0.87}, "etchant_with_its_waters": {"molecules": "4 H₂O", "highest_filled_eV": -11.552}}, "mechanism": "associative: the centre takes a new group, and the bond breaks afterwards", "lowest_path_found": [{"point": "the reactants' complex", "molecules": "Ge₃SiH₁₀O + 4 H₂O", "free_energy_at_25_C_kJ_per_mol": {"ωB97M-V": 11.9, "PBE0-D3(BJ)": 7.3, "r²SCAN-D4": 7.6, "LC-ωPBE-D3(BJ)": 9.9, "ωB97M-V in C-PCM": 18.9}, "energy_without_thermal_terms_by_ωB97M-V_kJ_per_mol": -37.6, "centre": "Si2", "centre's_charge": 0.62, "centre's_neighbours": [{"atoms": "Si2–Ge5", "group": "GeH₃, which leaves", "length_ang": 2.398, "bond_order": 0.94, "charge": 0.2}, {"atoms": "Si2–O1", "group": "OH", "length_ang": 1.674, "bond_order": 0.75, "charge": -0.89, "hydrogen_bonds_accepted": 1, "angle_from_the_leaving_atom": 110}, {"atoms": "Si2–Ge3", "group": "GeH₃", "length_ang": 2.399, "bond_order": 0.95, "charge": 0.19, "angle_from_the_leaving_atom": 109}, {"atoms": "Si2–Ge4", "group": "GeH₃", "length_ang": 2.395, "bond_order": 0.96, "charge": 0.2, "angle_from_the_leaving_atom": 110}], "imaginary_modes_counted_as_real_per_cm": ["23i"]}, {"point": "saddle 1", "what": "Between the two ends of its descents, Si2–O7 forms and H23 moves from O7 to O9.", "unstable_mode_per_cm": "105i", "that_mode_mostly_changes": ["O7–H23", "O9–H23"], "free_energy_at_25_C_kJ_per_mol": {"ωB97M-V": 81.5, "PBE0-D3(BJ)": 76.3, "r²SCAN-D4": 69.7, "LC-ωPBE-D3(BJ)": 87.6, "ωB97M-V in C-PCM": 85.1}, "energy_without_thermal_terms_by_ωB97M-V_kJ_per_mol": 35.0, "note": "By ωB97M-V, with the thermal terms, it lies under a neighbouring minimum, and so is no barrier from that side.", "centre": "Si2", "centre's_charge": 0.87, "centre's_neighbours": [{"atoms": "Si2–Ge5", "group": "GeH₃, which leaves", "length_ang": 2.607, "bond_order": 0.67, "charge": -0.06}, {"atoms": "Si2–O1", "group": "OH", "length_ang": 1.718, "bond_order": 0.66, "charge": -0.86, "hydrogen_bonds_accepted": 1, "angle_from_the_leaving_atom": 90}, {"atoms": "Si2–Ge3", "group": "GeH₃", "length_ang": 2.407, "bond_order": 0.91, "charge": 0.16, "angle_from_the_leaving_atom": 90}, {"atoms": "Si2–Ge4", "group": "GeH₃", "length_ang": 2.404, "bond_order": 0.91, "charge": 0.16, "angle_from_the_leaving_atom": 89}, {"atoms": "Si2–O7", "group": "OH", "length_ang": 1.848, "bond_order": 0.45, "charge": -0.83, "hydrogen_bonds_accepted": 1, "angle_from_the_leaving_atom": 177}], "other_changing_bonds": [{"atoms": "O7–H23", "length_ang": 1.345, "bond_order": 0.31}, {"atoms": "O9–H23", "length_ang": 1.107, "bond_order": 0.53}]}, {"point": "intermediate 1", "what": "an adduct", "molecules": "Ge₃SiH₁₁O₂⁻ + H₃O⁺ + 2 H₂O", "free_energy_at_25_C_kJ_per_mol": {"ωB97M-V": 83.6, "PBE0-D3(BJ)": 78.7, "r²SCAN-D4": 71.9, "LC-ωPBE-D3(BJ)": 89.8, "ωB97M-V in C-PCM": 87.3}, "energy_without_thermal_terms_by_ωB97M-V_kJ_per_mol": 35.3, "centre": "Si2", "centre's_charge": 0.88, "centre's_neighbours": [{"atoms": "Si2–Ge5", "group": "GeH₃, which leaves", "length_ang": 2.611, "bond_order": 0.67, "charge": -0.06}, {"atoms": "Si2–O1", "group": "OH", "length_ang": 1.836, "bond_order": 0.46, "charge": -0.85, "hydrogen_bonds_accepted": 1, "angle_from_the_leaving_atom": 176}, {"atoms": "Si2–Ge3", "group": "GeH₃", "length_ang": 2.407, "bond_order": 0.9, "charge": 0.15, "angle_from_the_leaving_atom": 89}, {"atoms": "Si2–Ge4", "group": "GeH₃", "length_ang": 2.406, "bond_order": 0.91, "charge": 0.15, "angle_from_the_leaving_atom": 90}, {"atoms": "Si2–O6", "group": "OH", "length_ang": 1.719, "bond_order": 0.66, "charge": -0.86, "hydrogen_bonds_accepted": 1, "angle_from_the_leaving_atom": 90}]}, {"point": "saddle 2", "what": "Between the two ends of its descents, H24 moves from O9 to O8.", "unstable_mode_per_cm": "367i", "that_mode_mostly_changes": ["O8–H24", "O9–H24"], "free_energy_at_25_C_kJ_per_mol": {"ωB97M-V": 94.1, "PBE0-D3(BJ)": 89.6, "r²SCAN-D4": 80.3, "LC-ωPBE-D3(BJ)": 100.5, "ωB97M-V in C-PCM": 95.8}, "energy_without_thermal_terms_by_ωB97M-V_kJ_per_mol": 52.1, "centre": "Si2", "centre's_charge": 0.9, "centre's_neighbours": [{"atoms": "Si2–Ge5", "group": "GeH₃, which leaves", "length_ang": 2.639, "bond_order": 0.64, "charge": -0.08}, {"atoms": "Si2–O1", "group": "OH", "length_ang": 1.781, "bond_order": 0.52, "charge": -0.9, "hydrogen_bonds_accepted": 1, "angle_from_the_leaving_atom": 177}, {"atoms": "Si2–Ge3", "group": "GeH₃", "length_ang": 2.407, "bond_order": 0.91, "charge": 0.15, "angle_from_the_leaving_atom": 88}, {"atoms": "Si2–Ge4", "group": "GeH₃", "length_ang": 2.408, "bond_order": 0.9, "charge": 0.15, "angle_from_the_leaving_atom": 88}, {"atoms": "Si2–O8", "group": "OH", "length_ang": 1.742, "bond_order": 0.61, "charge": -0.79, "hydrogen_bonds_accepted": 1, "angle_from_the_leaving_atom": 89}], "other_changing_bonds": [{"atoms": "O8–H24", "length_ang": 1.271, "bond_order": 0.36}, {"atoms": "O9–H24", "length_ang": 1.153, "bond_order": 0.47}]}, {"point": "intermediate 2", "what": "an adduct", "molecules": "Ge₃SiH₁₂O₂ + 3 H₂O", "free_energy_at_25_C_kJ_per_mol": {"ωB97M-V": 90.6, "PBE0-D3(BJ)": 88.9, "r²SCAN-D4": 81.5, "LC-ωPBE-D3(BJ)": 96.1, "ωB97M-V in C-PCM": 91.2}, "energy_without_thermal_terms_by_ωB97M-V_kJ_per_mol": 42.4, "centre": "Si2", "centre's_charge": 0.84, "centre's_neighbours": [{"atoms": "Si2–Ge5", "group": "GeH₃, which leaves", "length_ang": 2.532, "bond_order": 0.77, "charge": 0.02}, {"atoms": "Si2–O1", "group": "OH", "length_ang": 1.783, "bond_order": 0.51, "charge": -0.91, "hydrogen_bonds_accepted": 1, "angle_from_the_leaving_atom": 171}, {"atoms": "Si2–Ge3", "group": "GeH₃", "length_ang": 2.42, "bond_order": 0.9, "charge": 0.15, "angle_from_the_leaving_atom": 91}, {"atoms": "Si2–Ge4", "group": "GeH₃", "length_ang": 2.414, "bond_order": 0.9, "charge": 0.14, "angle_from_the_leaving_atom": 92}, {"atoms": "Si2–O8", "group": "OH₂", "length_ang": 1.801, "bond_order": 0.52, "charge": -0.7, "hydrogen_bonds_accepted": 0, "angle_from_the_leaving_atom": 88}]}, {"point": "saddle 3", "what": "Between the two ends of its descents, Si2–Ge5 breaks and H24 moves from O8 to O9.", "unstable_mode_per_cm": "310i", "that_mode_mostly_changes": ["O8–H24", "O9–H24"], "free_energy_at_25_C_kJ_per_mol": {"ωB97M-V": 93.7, "PBE0-D3(BJ)": 89.1, "r²SCAN-D4": 80.0, "LC-ωPBE-D3(BJ)": 100.5, "ωB97M-V in C-PCM": 96.0}, "energy_without_thermal_terms_by_ωB97M-V_kJ_per_mol": 53.2, "centre": "Si2", "centre's_charge": 0.9, "centre's_neighbours": [{"atoms": "Si2–Ge5", "group": "GeH₃, which leaves", "length_ang": 2.634, "bond_order": 0.65, "charge": -0.08}, {"atoms": "Si2–O1", "group": "OH", "length_ang": 1.781, "bond_order": 0.52, "charge": -0.9, "hydrogen_bonds_accepted": 1, "angle_from_the_leaving_atom": 176}, {"atoms": "Si2–Ge3", "group": "GeH₃", "length_ang": 2.408, "bond_order": 0.9, "charge": 0.15, "angle_from_the_leaving_atom": 87}, {"atoms": "Si2–Ge4", "group": "GeH₃", "length_ang": 2.409, "bond_order": 0.9, "charge": 0.15, "angle_from_the_leaving_atom": 88}, {"atoms": "Si2–O8", "group": "OH", "length_ang": 1.741, "bond_order": 0.61, "charge": -0.79, "hydrogen_bonds_accepted": 1, "angle_from_the_leaving_atom": 89}], "other_changing_bonds": [{"atoms": "O8–H24", "length_ang": 1.278, "bond_order": 0.35}, {"atoms": "O9–H24", "length_ang": 1.147, "bond_order": 0.48}], "other_imaginary_modes_counted_as_real_per_cm": ["53i"]}, {"point": "intermediate 3", "what": "an intermediate with the bond broken and a new group on the centre", "molecules": "Ge₂SiH₈O₂ + GeH₃⁻ + H₃O⁺ + 2 H₂O", "free_energy_at_25_C_kJ_per_mol": {"ωB97M-V": 69.0, "PBE0-D3(BJ)": 69.9, "r²SCAN-D4": 60.7, "LC-ωPBE-D3(BJ)": 85.0, "ωB97M-V in C-PCM": 78.7}, "energy_without_thermal_terms_by_ωB97M-V_kJ_per_mol": 23.0, "centre": "Si2", "centre's_charge": 1.13, "centre's_neighbours": [{"atoms": "Si2–Ge5", "group": "GeH₃, which leaves", "length_ang": 4.552, "bond_order": 0, "charge": -0.29}, {"atoms": "Si2–O1", "group": "OH", "length_ang": 1.674, "bond_order": 0.72, "charge": -0.87, "hydrogen_bonds_accepted": 1, "angle_from_the_leaving_atom": 48}, {"atoms": "Si2–Ge3", "group": "GeH₃", "length_ang": 2.389, "bond_order": 0.94, "charge": 0.19, "angle_from_the_leaving_atom": 146}, {"atoms": "Si2–Ge4", "group": "GeH₃", "length_ang": 2.4, "bond_order": 0.92, "charge": 0.15, "angle_from_the_leaving_atom": 67}, {"atoms": "Si2–O8", "group": "OH", "length_ang": 1.654, "bond_order": 0.78, "charge": -0.92, "hydrogen_bonds_accepted": 0, "angle_from_the_leaving_atom": 105}]}, {"point": "saddle 4", "what": "Between the two ends of its descents, H22 moves from O7 to Ge5.", "unstable_mode_per_cm": "748i", "that_mode_mostly_changes": ["O7–H22", "Ge5–H22"], "free_energy_at_25_C_kJ_per_mol": {"ωB97M-V": 65.4, "PBE0-D3(BJ)": 64.4, "r²SCAN-D4": 54.0, "LC-ωPBE-D3(BJ)": 77.6, "ωB97M-V in C-PCM": 70.1}, "energy_without_thermal_terms_by_ωB97M-V_kJ_per_mol": 28.2, "note": "By ωB97M-V, with the thermal terms, it lies under a neighbouring minimum, and so is no barrier from that side.", "centre": "Si2", "centre's_charge": 1.11, "centre's_neighbours": [{"atoms": "Si2–Ge5", "group": "GeH₃, which leaves", "length_ang": 4.566, "bond_order": 0, "charge": -0.18}, {"atoms": "Si2–O1", "group": "OH", "length_ang": 1.673, "bond_order": 0.73, "charge": -0.87, "hydrogen_bonds_accepted": 1, "angle_from_the_leaving_atom": 99}, {"atoms": "Si2–Ge3", "group": "GeH₃", "length_ang": 2.392, "bond_order": 0.93, "charge": 0.19, "angle_from_the_leaving_atom": 148}, {"atoms": "Si2–Ge4", "group": "GeH₃", "length_ang": 2.393, "bond_order": 0.94, "charge": 0.18, "angle_from_the_leaving_atom": 68}, {"atoms": "Si2–O8", "group": "OH", "length_ang": 1.67, "bond_order": 0.74, "charge": -0.87, "hydrogen_bonds_accepted": 1, "angle_from_the_leaving_atom": 48}], "other_changing_bonds": [{"atoms": "Ge5–H22", "length_ang": 1.934, "bond_order": 0.46}, {"atoms": "O7–H22", "length_ang": 1.171, "bond_order": 0.46}], "other_imaginary_modes_counted_as_real_per_cm": ["14i"]}, {"point": "the products' complex", "molecules": "Ge₂SiH₈O₂ + GeH₄ + 3 H₂O", "free_energy_at_25_C_kJ_per_mol": {"ωB97M-V": -60.7, "PBE0-D3(BJ)": -44.1, "r²SCAN-D4": -56.4, "LC-ωPBE-D3(BJ)": -54.9, "ωB97M-V in C-PCM": -59.0}, "energy_without_thermal_terms_by_ωB97M-V_kJ_per_mol": -97.4, "centre": "Si2", "centre's_charge": 1.12, "centre's_neighbours": [{"atoms": "Si2–Ge5", "group": "GeH₄, which leaves", "length_ang": 4.368, "bond_order": 0, "charge": 0.39}, {"atoms": "Si2–O1", "group": "OH", "length_ang": 1.664, "bond_order": 0.75, "charge": -0.89, "hydrogen_bonds_accepted": 1}, {"atoms": "Si2–Ge3", "group": "GeH₃", "length_ang": 2.393, "bond_order": 0.93, "charge": 0.17}, {"atoms": "Si2–Ge4", "group": "GeH₃", "length_ang": 2.395, "bond_order": 0.92, "charge": 0.16}, {"atoms": "Si2–O8", "group": "OH", "length_ang": 1.652, "bond_order": 0.78, "charge": -0.92, "hydrogen_bonds_accepted": 0}]}], "barrier": {"at_25_C_kJ_per_mol": {"ωB97M-V": 94.1, "PBE0-D3(BJ)": 89.6, "r²SCAN-D4": 81.5, "LC-ωPBE-D3(BJ)": 100.5, "ωB97M-V in C-PCM": 96.0}, "range_over_the_methods_kJ_per_mol": 19.0, "that_range_as_percent_of_ωB97M-V's_barrier": 20, "by_ωB97M-V_it_runs": "from the separate reactants to saddle 2", "its_parts_by_ωB97M-V_kJ_per_mol": {"energy_in_a_vacuum": 74.9, "the_continuum": -22.8, "zero_point_energy": -4.7, "thermal_enthalpy": -1.5, "minus_T_times_entropy": 48.2}, "the_same_rise_by_the_structures'_B3LYP-D4_kJ_per_mol": 105.0}, "rates": [{"celsius": 25, "barrier_by_ωB97M-V_kJ_per_mol": 94.1, "log10_of_the_rate_per_second_in_pure_water": {"ωB97M-V": -3.7, "PBE0-D3(BJ)": -2.9, "r²SCAN-D4": -1.5, "LC-ωPBE-D3(BJ)": -4.8, "ωB97M-V in C-PCM": -4.0}}, {"celsius": 80, "barrier_by_ωB97M-V_kJ_per_mol": 103.6, "log10_of_the_rate_per_second_in_pure_water": {"ωB97M-V": -2.5, "PBE0-D3(BJ)": -1.8, "r²SCAN-D4": -0.4, "LC-ωPBE-D3(BJ)": -3.4, "ωB97M-V in C-PCM": -2.7}}, {"celsius": 160, "barrier_by_ωB97M-V_kJ_per_mol": 117.4, "log10_of_the_rate_per_second_in_pure_water": {"ωB97M-V": -1.2, "PBE0-D3(BJ)": -0.7, "r²SCAN-D4": 0.5, "LC-ωPBE-D3(BJ)": -2.0, "ωB97M-V in C-PCM": -1.4}}], "another_path": {"mechanism": "direct: no adduct of the new group was found to lie on the path", "points": ["the reactants' complex", {"point": "saddle 5", "what": "Between the two ends of its descents, Si2–O8 forms, Si2–Ge5 breaks and H24 moves from O8 to O9.", "unstable_mode_per_cm": "519i", "that_mode_mostly_changes": ["O9–H24", "O8–H24"], "free_energy_at_25_C_kJ_per_mol": {"ωB97M-V": 95.7, "PBE0-D3(BJ)": 91.6, "r²SCAN-D4": 83.0, "LC-ωPBE-D3(BJ)": 101.3, "ωB97M-V in C-PCM": 99.5}, "energy_without_thermal_terms_by_ωB97M-V_kJ_per_mol": 57.5, "centre": "Si2", "centre's_charge": 0.88, "centre's_neighbours": [{"atoms": "Si2–Ge5", "group": "GeH₃, which leaves", "length_ang": 2.613, "bond_order": 0.68, "charge": -0.06}, {"atoms": "Si2–O1", "group": "OH", "length_ang": 1.752, "bond_order": 0.55, "charge": -0.91, "hydrogen_bonds_accepted": 1, "angle_from_the_leaving_atom": 173}, {"atoms": "Si2–Ge3", "group": "GeH₃", "length_ang": 2.407, "bond_order": 0.91, "charge": 0.16, "angle_from_the_leaving_atom": 88}, {"atoms": "Si2–Ge4", "group": "GeH₃", "length_ang": 2.409, "bond_order": 0.91, "charge": 0.15, "angle_from_the_leaving_atom": 89}, {"atoms": "Si2–O8", "group": "OH₂", "length_ang": 1.792, "bond_order": 0.54, "charge": -0.74, "hydrogen_bonds_accepted": 0, "angle_from_the_leaving_atom": 86}], "other_changing_bonds": [{"atoms": "O8–H24", "length_ang": 1.195, "bond_order": 0.42}, {"atoms": "O9–H24", "length_ang": 1.221, "bond_order": 0.41}], "other_imaginary_modes_counted_as_real_per_cm": ["25i"]}, "intermediate 3", "saddle 4", "the products' complex"], "barrier_at_25_C_kJ_per_mol": {"ωB97M-V": 95.7, "PBE0-D3(BJ)": 91.6, "r²SCAN-D4": 83.0, "LC-ωPBE-D3(BJ)": 101.3, "ωB97M-V in C-PCM": 99.5}}, "net_reaction": {"about": "That bond's reaction with the neutral reagent, between separate molecules in the continuum with no explicit water, each at 1 mol/L but for water, which is pure. Against eight measured equilibria, ωB97M-V's net reactions are 28 kJ/mol (109%) too favourable for the four in which HF replaces a borate's OH, and 6 (47%) off on average for the rest.", "smiles": "O + O[Si]([GeH3])([GeH3])[GeH3] >> O[Si](O)([GeH3])[GeH3] + [GeH4]", "free_energy_at_25_C_kJ_per_mol": {"ωB97M-V": -86.4, "PBE0-D3(BJ)": -68.1, "r²SCAN-D4": -81.2, "LC-ωPBE-D3(BJ)": -76.7, "CCSD(T)": -80.2, "ωB97M-V in C-PCM": -90.4}, "energy_without_thermal_terms_by_ωB97M-V_kJ_per_mol": -68.3}, "other_saddles_or_held_points": {"about": "These are the structures' own B3LYP-D4 energies, with no thermal terms, above the reactants' complex. None is on the paths above.", "list": [{"between": ["intermediate 3", "a side reaction's product"], "is_a_saddle": true, "energy_kJ_per_mol": 87.2, "changing_bonds_ang": ["O–H 1.56", "Si–Ge 3.17", "O–H 1.02"]}, {"between": ["the products' complex", "an intermediate with the bond broken and a new group on the centre"], "is_a_saddle": true, "energy_kJ_per_mol": 96.0, "changing_bonds_ang": ["Ge–H 1.84", "O–H 1.26"]}, {"between": ["intermediate 3", "an intermediate with the bond broken and a new group on the centre"], "is_a_saddle": true, "energy_kJ_per_mol": 101.4, "changing_bonds_ang": ["O–H 1.15", "O–H 1.28"]}, {"between": ["intermediate 2", "an intermediate with the bond broken and a new group on the centre"], "is_a_saddle": true, "energy_kJ_per_mol": 105.9, "changing_bonds_ang": ["Si–Ge 3.09"]}]}, "starts_in_the_search": 9569, "series": ["Si–GeH₃, with OH or GeH₃ on the centre, in which what changes is the number of GeH₃ groups on the centre", "Si(OH)–GeH₃, with SiH₃ or GeH₃ on the centre, in which what changes is the number of GeH₃ groups on the centre", "M(OH) with three M′H₃ groups, one of which leaves, in which what changes is the elements M and M′", "Si(GeH₃)₂(OH)–GeH₃ with each etchant"], "structures_ang": {"the separate cluster": ["O -1.601 1.310 -0.637", "Si -0.357 0.302 -0.127", "Ge -1.096 -1.977 -0.010", "Ge 0.245 1.088 2.049", "Ge 1.526 0.444 -1.608", "H -1.980 1.153 -1.516", "H -2.286 -2.132 0.962", "H -1.546 -2.491 -1.396", "H 0.051 -2.884 0.485", "H -0.954 1.015 3.019", "H 0.738 2.549 1.998", "H 1.381 0.213 2.617", "H 2.654 -0.492 -1.122", "H 1.140 0.020 -3.042", "H 2.087 1.881 -1.673"], "the reactants' complex": ["O -0.444 0.289 1.296", "Si 1.105 0.282 0.662", "Ge 1.420 -1.556 -0.847", "Ge 1.413 2.334 -0.534", "Ge 2.716 0.123 2.432", "O -2.521 -1.988 -1.336", "O -2.240 1.963 0.078", "O -1.852 0.511 -2.222", "O -1.723 -2.023 1.252", "H -0.923 -0.592 1.332", "H 1.083 -2.909 -0.182", "H 0.551 -1.416 -2.114", "H 2.899 -1.602 -1.290", "H 0.654 2.327 -1.878", "H 0.912 3.541 0.290", "H 2.912 2.547 -0.833", "H 2.536 -1.185 3.235", "H 4.151 0.137 1.862", "H 2.585 1.303 3.421", "H -2.033 -2.060 0.308", "H -2.300 -1.084 -1.680", "H -1.848 2.849 0.056", "H -1.606 1.419 0.605", "H -3.480 -2.072 -1.442", "H -1.987 1.101 -1.439", "H -1.087 -2.750 1.336", "H -0.893 0.513 -2.367"], "saddle 1": ["O -0.673 -1.179 -1.318", "Si -0.953 -0.414 0.194", "Ge -3.192 0.075 0.928", "Ge 0.850 0.151 1.681", "Ge -1.103 -2.746 1.350", "O 1.686 -0.655 -2.605", "O -0.769 1.213 -0.664", "O 3.185 2.566 -0.081", "O 1.337 1.785 -1.779", "H -0.787 -2.141 -1.304", "H -3.809 1.385 0.368", "H -3.225 0.193 2.472", "H -4.176 -1.068 0.568", "H 2.164 -0.543 1.240", "H 1.185 1.661 1.828", "H 0.547 -0.372 3.106", "H -1.886 -3.862 0.568", "H 0.244 -3.478 1.684", "H -1.825 -2.751 2.739", "H 0.819 -0.928 -2.211", "H 1.586 -0.777 -3.562", "H -1.454 1.386 -1.331", "H 0.393 1.562 -1.245", "H 3.384 3.513 -0.152", "H 2.816 2.454 0.813", "H 2.043 2.084 -1.124", "H 1.612 0.889 -2.164"], "intermediate 1": ["O -0.313 1.422 0.708", "Si -0.848 -0.325 0.526", "Ge 1.444 -1.035 0.727", "Ge -2.145 -0.314 2.553", "Ge -1.529 -2.813 0.120", "O -1.581 0.110 -0.967", "O 1.212 2.417 -0.962", "O 3.661 1.491 -0.986", "O -0.148 1.385 -2.901", "H -1.049 2.055 0.742", "H 2.090 -1.250 -0.668", "H 1.525 -2.404 1.446", "H 2.390 -0.071 1.491", "H -3.595 -0.810 2.315", "H -2.260 1.061 3.264", "H -1.527 -1.293 3.582", "H -0.632 -3.654 -0.856", "H -1.539 -3.715 1.400", "H -2.963 -3.071 -0.471", "H -2.094 -0.599 -1.381", "H 0.596 1.979 -0.186", "H 2.149 2.038 -0.931", "H 0.769 2.090 -1.819", "H 4.198 1.843 -0.258", "H 3.650 0.530 -0.842", "H -0.712 2.013 -3.380", "H -0.749 0.917 -2.265"], "saddle 2": ["O 1.202 1.545 -0.521", "Si 0.557 0.193 0.444", "Ge 2.115 -1.327 -0.583", "Ge 1.031 1.187 2.586", "Ge -0.428 -1.879 1.749", "O 1.093 1.427 -3.177", "O -3.350 -0.700 0.384", "O -1.015 0.453 -0.259", "O -1.376 1.089 -2.569", "H 0.792 2.407 -0.343", "H 1.363 -2.439 -1.358", "H 2.956 -2.059 0.491", "H 3.123 -0.700 -1.584", "H -0.281 1.565 3.321", "H 1.903 2.473 2.566", "H 1.753 0.175 3.510", "H -1.445 -1.606 2.916", "H 0.653 -2.747 2.485", "H -1.198 -2.972 0.921", "H 1.518 0.618 -3.503", "H 1.286 1.454 -2.195", "H -3.294 -1.669 0.426", "H -3.651 -0.439 1.269", "H -1.214 0.821 -1.459", "H -1.817 -0.044 0.056", "H -0.434 1.233 -2.949", "H -1.844 1.940 -2.624"], "intermediate 2": ["O 1.080 0.628 -1.418", "Si 0.132 -0.582 -0.512", "Ge -0.541 -1.760 -2.515", "Ge 2.060 -1.397 0.690", "Ge -1.446 -1.979 0.892", "O 0.003 3.319 -0.155", "O -2.608 1.116 1.872", "O -0.726 0.877 0.104", "O 2.586 2.489 -0.166", "H 1.660 0.208 -2.070", "H -1.844 -1.134 -3.079", "H -0.857 -3.254 -2.264", "H 0.493 -1.705 -3.671", "H 1.868 -2.779 1.361", "H 2.400 -0.404 1.834", "H 3.342 -1.492 -0.179", "H -1.418 -1.760 2.441", "H -1.065 -3.482 0.729", "H -2.972 -1.946 0.553", "H 0.985 3.226 -0.055", "H -0.296 3.817 0.621", "H -3.478 0.860 1.524", "H -1.466 0.874 0.796", "H -2.478 0.547 2.648", "H -0.426 1.850 -0.054", "H 2.126 1.728 -0.612", "H 2.885 2.135 0.685"], "saddle 3": ["O 1.058 1.656 -0.384", "Si 0.527 0.192 0.482", "Ge 2.290 -1.076 -0.559", "Ge 0.799 1.113 2.691", "Ge -0.249 -2.057 1.614", "O 1.087 1.615 -3.046", "O -3.278 -1.091 0.206", "O -1.031 0.316 -0.284", "O -1.370 1.070 -2.563", "H 0.537 2.454 -0.197", "H 1.703 -1.974 -1.680", "H 2.957 -2.044 0.448", "H 3.432 -0.255 -1.217", "H -0.507 1.010 3.519", "H 1.238 2.602 2.747", "H 1.863 0.311 3.482", "H -1.604 -2.078 2.415", "H 0.750 -2.609 2.689", "H -0.430 -3.311 0.684", "H 1.589 0.849 -3.367", "H 1.230 1.633 -2.056", "H -3.237 -1.533 1.070", "H -4.016 -0.464 0.284", "H -1.226 0.745 -1.472", "H -1.796 -0.263 -0.026", "H -0.427 1.298 -2.897", "H -1.890 1.892 -2.582"], "intermediate 3": ["O 0.339 1.482 -0.397", "Si -1.222 0.877 -0.397", "Ge -2.662 2.618 -1.172", "Ge -1.741 0.028 1.787", "Ge 2.461 -0.184 2.059", "O -0.313 -2.709 -0.557", "O 2.164 -1.797 -0.646", "O -1.344 -0.335 -1.515", "O 2.073 0.265 -2.179", "H 0.876 1.352 0.414", "H -2.237 3.103 -2.575", "H -2.615 3.825 -0.213", "H -4.123 2.129 -1.255", "H -1.435 1.055 2.896", "H -0.934 -1.256 2.082", "H -3.240 -0.330 1.868", "H 3.805 0.465 2.603", "H 1.848 -0.571 3.471", "H 1.666 1.201 1.925", "H 1.240 -2.198 -0.619", "H -0.612 -2.804 0.363", "H 2.309 -1.328 0.309", "H -0.507 -3.558 -0.987", "H 1.641 0.110 -3.034", "H -1.009 -1.225 -1.254", "H 2.134 -1.019 -1.319", "H 1.434 0.804 -1.656"], "saddle 4": ["O -1.370 -0.510 -1.373", "Si -1.283 0.814 -0.355", "Ge -2.663 2.564 -1.225", "Ge -1.879 -0.052 1.794", "Ge 2.391 -0.376 2.079", "O -0.193 -2.875 -0.576", "O 2.255 -1.908 -0.614", "O 0.281 1.398 -0.339", "O 1.977 0.183 -2.209", "H -1.342 -0.376 -2.334", "H -2.198 2.964 -2.642", "H -2.589 3.809 -0.319", "H -4.133 2.107 -1.308", "H -3.373 -0.436 1.805", "H -1.637 0.998 2.894", "H -1.047 -1.310 2.115", "H 3.721 0.243 2.665", "H 1.763 -0.931 3.416", "H 1.550 0.975 2.004", "H 1.334 -2.328 -0.602", "H -0.687 -2.079 -0.884", "H 2.353 -1.383 0.428", "H -0.461 -2.986 0.350", "H 2.794 0.691 -2.334", "H 0.824 1.211 0.455", "H 2.200 -1.142 -1.268", "H 1.412 0.736 -1.623"], "the products' complex": ["O 0.056 -1.171 0.480", "Si 0.700 -0.436 -0.866", "Ge -0.440 -1.172 -2.836", "Ge 3.028 -0.993 -0.788", "Ge -2.551 1.998 0.743", "O -2.539 -1.845 0.334", "O 0.897 0.014 2.832", "O 0.504 1.203 -0.816", "O 1.524 2.292 1.435", "H -0.912 -1.407 0.463", "H 0.265 -0.660 -4.110", "H -0.479 -2.713 -2.905", "H -1.896 -0.658 -2.861", "H 3.812 -0.306 -1.928", "H 3.251 -2.516 -0.919", "H 3.659 -0.542 0.550", "H -3.889 2.430 1.372", "H -1.784 3.246 0.277", "H -2.834 1.088 -0.465", "H -2.637 -2.577 -0.296", "H -3.008 -1.103 -0.080", "H 0.575 -0.498 2.053", "H 1.380 1.512 2.028", "H -1.723 1.234 1.786", "H 2.487 2.393 1.380", "H 0.896 1.675 -0.031", "H 1.657 -0.488 3.165"], "saddle 5": ["O 0.766 0.926 -0.550", "Si 0.249 -0.398 0.474", "Ge 1.811 -1.898 -0.579", "Ge 0.800 0.628 2.582", "Ge -0.730 -2.448 1.765", "O -0.524 3.309 0.136", "O 0.476 0.750 -3.186", "O -1.415 -0.138 -0.136", "O -1.983 0.685 -2.334", "H 0.334 1.791 -0.362", "H 1.091 -2.738 -1.666", "H 2.372 -2.921 0.439", "H 3.029 -1.238 -1.279", "H -0.423 0.677 3.534", "H 1.333 2.084 2.481", "H 1.883 -0.190 3.329", "H -2.162 -2.302 2.394", "H 0.135 -2.869 2.999", "H -0.860 -3.798 0.978", "H -0.153 4.110 -0.267", "H -0.308 3.391 1.079", "H 0.787 -0.111 -3.506", "H 0.728 0.783 -2.218", "H -1.708 0.301 -1.209", "H -2.121 -0.711 0.203", "H -1.087 0.729 -2.809", "H -2.322 1.595 -2.291"]}, "run_times": ["search by a learned potential (OrbMol-v2) plus a model of solvation (27 atoms): 625 s on 32 vCPUs (AMD EPYC).", "convergence of saddles, with the descents to their ends, by B3LYP-D4 in C-PCM water, in PySCF, 9 runs (27 atoms): 582 to 2,937 s each on 8 vCPUs (AMD EPYC, Intel Xeon).", "relaxation of the lowest candidates by B3LYP-D4 in C-PCM water, in PySCF, 7 runs (15 to 27 atoms): 36 to 1,174 s each on 8 vCPUs (AMD EPYC).", "vibrations by B3LYP-D4 in C-PCM water, in PySCF, 10 runs (27 atoms): 490 to 811 s each on 32 vCPUs (AMD EPYC, Intel Xeon).", "search by a learned potential (OrbMol-v2) plus a model of solvation, 3 runs (12 to 15 atoms): 23 to 287 s each on 16 vCPUs (AMD EPYC, Intel Xeon).", "vibrations by B3LYP-D4 in C-PCM water, in PySCF, 2 runs (13 to 15 atoms): 135 to 199 s each on 16 vCPUs (AMD EPYC, Intel Xeon).", "relaxation of the lowest candidates by B3LYP-D4 in C-PCM water, in PySCF, 4 runs (3 to 13 atoms): 17 to 197 s each on 4 vCPUs (AMD EPYC).", "vibrations by B3LYP-D4 in C-PCM water, in PySCF, 3 runs (3 to 12 atoms): 7 to 235 s each on 4 vCPUs (AMD EPYC, Intel Xeon).", "search by a learned potential (OrbMol-v2) plus a model of solvation, 2 runs (3 to 5 atoms): 10 to 15 s each on 4 vCPUs (AMD EPYC).", "def2-TZVPD single points in PySCF, in four functionals in SMD water, and in ωB97M-V also in C-PCM and a vacuum, 15 runs (3 to 27 atoms): 18 to 1,426 s each on 4 vCPUs (AMD EPYC)."]}